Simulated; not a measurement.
{"formula": "Sr2UZrO6", "space_group": "P2_1/c", "property": "altermagnetism and spin splitting", "method": {"name": "r²SCAN+U (U = 1 eV on uranium)", "program": "dft", "known_error": "Its classing of a given order agreed with a second analysis for all 137 antiferromagnets in our tests, and r²SCAN overstated the largest splitting by 40% in the one metal that we set against photoemission (Yang et al., arXiv:2405.12575)."}, "notes": ["These values belong to the calculated collinear order, which may well not be the real one, and another order would have others.", "The remaining notes are on the crystal's structure and ground state.", "The moments on uranium are the spins alone, without the orbital moment, which opposes the spin and is usually as large or larger. The real moments on uranium, and their order, may be quite different, or they may vanish.", "In our tests on UO₂, CeO₂ and CeF₃, the gap in r²SCAN+U was about 1 to 3 eV too narrow (against the measured gaps in Chen and Kaltsoyannis, J. Phys. Chem. C 126, 11426, 2022; Lukens et al., Chemical Science, 2023; and Itoh et al., Journal of Luminescence, 2009).", "With spin–orbit coupling a gap in r²SCAN+U is usually too narrow, so it needn't be nearer the real one than the gap without.", "r²SCAN+U can choose the wrong magnetic order, or give one to a crystal that really has none."], "caution": "Some of these results are doubtful; see the notes after them.", "values": {"is_altermagnet": true, "largest_spin_moment_within_a_sphere_μB": 1.66, "wave_type": "d", "mean_splitting_in_the_top_1_eV_of_filled_states_eV": 0.003, "mean_splitting_in_the_bottom_1_eV_of_empty_states_eV": 0.026, "largest_splitting_in_those_filled_states_eV": 0.012, "is_clearly_below_other_sorts_of_order": false, "best_other_order_less_best_altermagnet_meV_per_magnetic_atom": null}, "structure": {"cell": {"a": 5.93, "b": 6.008, "c": 10.303, "beta": 125.22}, "sites": [["Sr", "4e", 0.2594, 0.0405, 0.7502], ["U", "2a", 0, 0, 0], ["Zr", "2d", 0.5, 0, 0.5], ["O", "4e", 0.1642, 0.0321, 0.2591], ["O", "4e", 0.2636, 0.6992, 0.0487], ["O", "4e", 0.3547, 0.2131, 0.0497]], "relaxed_in": "r²SCAN+U (U = 1 eV on uranium)", "starting_structure": "a calculated one from the Alexandria database"}, "ground_state": {"method": "r²SCAN+U", "program": "dft", "energy_above_hull_meV_per_atom": 27, "magnetic_order": "antiferromagnetic", "kind_of_order_is_decided_in_this_method": false}, "notes_on_the_results": {"notes": ["In the calculated order, spins are parallel out to 5.93 Å, and opposed in all of the U–U pairs at 5.96 Å and in none at 6.01 Å. The real crystal's pattern can be another.", "It is an altermagnet, of d-wave type. No translation or inversion takes one spin's atoms to the other's, but a twofold screw rotation does. So the two spins' bands are split, with a sign that changes across two surfaces through Γ. Of the orders that were searched, the best that isn't an altermagnet came out no higher than it. That compares the best order of each sort on the structure and k-points of the search's rougher runs, and so leaves out what each gains by relaxing. An order that alternates from cell to cell is no altermagnet. For each of the 7 distinct ways to double the cell, the one that is most like this order was also run, with no atom moved from this order's own relaxed structure. The lowest of those, which alternates across the (011) planes, lies within 0.5 meV per U of it, which is too close to rank.", "The splittings leave out spin–orbit coupling, and are between each band and the same band of the other spin at its k-point. A mean splitting is over a mesh of 251 k-points that is skewed to keep off the planes where symmetry allows no splitting. The largest splitting found in the top 1 eV of the filled states is 0.012 eV, between −0.43 and −0.42 eV from the valence top, at a point near k = (0.4, 0.2, −0.15). Bands are paired in order of energy, which understates a splitting where they cross. Here k is in the reciprocal axes of the conventional cell.", "The remaining notes are on the crystal's structure and ground state.", "The magnetic order is undecided, since the lowest states are too close to rank with confidence.", "The gap depends on the order: in r²SCAN+U and on the same k-points, another state, with a net moment of 2.0 μB per formula unit, has a gap that is 0.12 eV narrower."]}, "run_times": {"this_property": ["r²SCAN+U single point with band energies (20 atoms, 140 k-points, bands at 125 k-points, spin-polarised): 2.1 min on 16 vCPUs (Intel Xeon).", "r²SCAN+U single point, 8 runs (spin-polarised): from 48 s (20 atoms, 64 k-points) to 2.4 min (40 atoms, 32 k-points) on 16 vCPUs (Intel Xeon), summing to 12 min.", "Together these used 3.7 vCPU-hours."]}}